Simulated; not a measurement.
{"formula": "Mo3N2Cl11", "space_group": "Pca2_1", "property": "magnetic ground state among collinear orders", "method": {"name": "r²SCAN+U+rVV10 (U = 2.7 eV on Mo)", "program": "dft", "known_error": "On oxides and halides with a U in our tests, it told rightly whether a magnet has a net moment or is an antiferromagnet in 158 of 184, missed measured ordered moments by 0.3 μB on average, and gave an order to 10 of 11 that really have none. Its competing phases and elements may have used any of our builds. Put on one zero, their energies agreed within 0.13 meV per atom in nine of ten, but about one magnetic run in fifty ended in another state."}, "notes": ["The moments are spins alone, and a site's is that within a sphere whose radius is about 0.4 of its atom's shortest bond. That holds only a third to three quarters of a 4d or 5d ion's spin.", "A label such as Mo1 counts that element's sites, in the structure's order.", "A U can give moments to a compound with one d electron that really has none, as it does the metal SrVO₃, and VO₂, whose ions really pair."], "caution": "Some of these results are doubtful; see the notes after them.", "structure": {"cell": {"a": 12.552, "b": 9.875, "c": 13.436}, "sites": [["Mo", "4a", 0.0324, 0.1736, 0], ["Mo", "4a", 0.1814, 0.3797, 0.1881], ["Mo", "4a", 0.232, 0.7147, 0.6066], ["N", "4a", 0.1072, 0.2829, 0.114], ["N", "4a", 0.1161, 0.7598, 0.5559], ["Cl", "4a", 0.0079, 0.0181, 0.1228], ["Cl", "4a", 0.0266, 0.3774, 0.922], ["Cl", "4a", 0.0474, 0.9527, 0.3788], ["Cl", "4a", 0.0788, 0.5819, 0.1762], ["Cl", "4a", 0.1135, 0.3292, 0.3391], ["Cl", "4a", 0.1549, 0.7692, 0.9809], ["Cl", "4a", 0.1698, 0.249, 0.6999], ["Cl", "4a", 0.174, 0.5862, 0.7498], ["Cl", "4a", 0.1996, 0.111, 0.9502], ["Cl", "4a", 0.2293, 0.482, 0.5356], ["Cl", "4a", 0.2414, 0.8951, 0.2066]], "relaxed_in": "r²SCAN+U+rVV10 (U = 2.7 eV on Mo)", "starting_structure": "a measured one from the Crystallography Open Database"}, "values": {"magnetic_order": "ferromagnetic", "kind_of_order_is_decided_in_this_method": false, "net_moment_μB_per_formula_unit": 1.0, "magnetisation_T": 0.028, "site_moments_μB": {"Mo1": 0.61, "Mo2": 0.06, "Mo3": 0.06, "N1": -0.08, "N2": -0.08, "Cl1": -0.04, "Cl2": -0.04}, "list_of_orders": [{"order": "parallel spins", "energy_meV_per_magnetic_atom": 0}, {"order": "spins opposed in none of the Mo1–Mo1 pairs at 7.15 Å, half at 7.59 Å and none at 9.00 Å", "energy_meV_per_magnetic_atom": 0.2}, {"order": "spins opposed in all of the Mo1–Mo1 pairs at 7.15 Å, none at 7.59 Å and none at 9.00 Å", "energy_meV_per_magnetic_atom": 0.2}, {"order": "spins opposed in half of the Mo1–Mo1 pairs at 7.15 Å, none at 7.59 Å and half at 9.00 Å", "energy_meV_per_magnetic_atom": 0.2}]}, "ground_state": {"method": "r²SCAN+U+rVV10", "program": "dft", "energy_above_hull_meV_per_atom": 281}, "notes_on_the_results": {"notes": ["By their coarse meshes of k-points, the list's energies can be several meV off.", "The magnetic order is undecided, since the lowest states are too close to rank with confidence. One of them has opposed spins and no net moment, and the values are for another. The spins lie 7.2 Å or more apart and hardly couple, so they would be paramagnetic at all but the lowest temperatures.", "This is the lowest state found from 16 collinear starts. The list's distances and energies, per magnetic atom, are from rougher runs with fewer k-points, on the structure relaxed from parallel spins. In the rougher runs, an opposed order at +0.4 meV per magnetic atom has a gap in r²SCAN+U+rVV10 that is 0.06 eV wider than parallel spins'. The list leaves out further states, from +0.2 up. The atoms that count as magnetic here are 1/3 of the Mo.", "The electrons with a U may settle in several states, and this is the lowest that a search found in this cell.", "The gap in r²SCAN+U+rVV10 may be too narrow, but a U on Mo or W can also open a gap in a crystal that is really a metal."]}}